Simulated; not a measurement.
{"formula": "HfPdCuAl", "space_group": "F-43m", "property": "relaxed structure and formation energy", "method": {"name": "r²SCAN", "program": "dft", "known_error": "On alloys and other crystals with few anions or none in our tests, it missed measured formation enthalpies by 0.05 eV per atom and volumes by 1.5% on average. Its competing phases and elements may have used one too. Put on one zero, their energies agreed within 0.13 meV per atom in nine of ten, but about one magnetic run in fifty ended in another state."}, "notes": ["A learned potential took the relaxation's first steps, and DFT finished it. No distortion of lower symmetry was looked for, except any that an order of spins or orbitals brings, so the crystal may be unstable against one.", "The values with spin–orbit coupling rest on a further run, with no atom moved. All the others leave it out.", "The hull is built from a list of measured and predicted phases of these elements, in the same method. Most of those were relaxed by a learned potential and then loosely by DFT, which in a few left the potential's cell as it was.", "In our tests the cohesive energies of 22 transition metals missed by 0.4 eV per atom on average, and a compound carries its elements' errors in proportion.", "The states at the Fermi level are averaged over about 0.1 eV.", "The formation energy is relative to hcp Hf, fcc Pd (ferromagnetic in r²SCAN, unlike the real metal; the moments lower that metal by about 10 meV per Pd atom), fcc Cu and fcc Al.", "Our list of phases has no other structure of this formula, so none was compared."], "structure": {"cell": {"a": 6.285}, "sites": [["Hf", "4a", 0, 0, 0], ["Pd", "4c", 0.25, 0.25, 0.25], ["Cu", "4d", 0.75, 0.75, 0.75], ["Al", "4b", 0.5, 0.5, 0.5]], "relaxed_in": "r²SCAN", "before_relaxation": {"source": "a calculated one from the Alexandria database", "space_group": "F-43m", "cell": {"a": 6.332}, "sites": [["Hf", "4a", 0, 0, 0], ["Pd", "4c", 0.25, 0.25, 0.25], ["Cu", "4d", 0.75, 0.75, 0.75], ["Al", "4b", 0.5, 0.5, 0.5]]}}, "values": {"formation_energy_eV_per_atom": -0.601, "energy_above_hull_meV_per_atom": 15, "cohesive_energy_eV_per_atom": 5.09, "band_gap_eV": 0.0, "states_at_fermi_level_per_eV_per_atom": 0.36, "unenhanced_sommerfeld_coefficient_mJ_per_K2_per_mol_of_atoms": 0.85, "density_g_per_cm3": 10.04, "volume_Å3_per_atom": 15.52, "magnetic_order": "none", "formation_energy_with_spin_orbit_eV_per_atom": -0.6, "band_gap_with_spin_orbit_eV": 0.0, "states_at_fermi_level_with_spin_orbit_per_eV_per_atom": 0.37, "dimensions_of_bonding": 3, "is_polar": false, "nearest_neighbours_Å": {"Hf–Cu": 2.72, "Hf–Pd": 2.72, "Pd–Al": 2.72}, "neighbours": {"Hf": "4 Cu at 2.72 Å, 4 Pd at 2.72 Å and 6 Al at 3.14 Å", "Pd": "4 Hf at 2.72 Å, 4 Al at 2.72 Å and 6 Cu at 3.14 Å", "Cu": "4 Hf at 2.72 Å, 4 Al at 2.72 Å and 6 Pd at 3.14 Å", "Al": "4 Pd at 2.72 Å, 4 Cu at 2.72 Å and 6 Hf at 3.14 Å"}, "lowest_mixture_of_other_formulas": [{"formula": "Hf3PdCu2Al3", "space_group": "P-62m", "share_of_atoms": 0.5, "formation_energy_eV_per_atom": -0.579, "structure_is_from": "our own calculations"}, {"formula": "PdAl", "space_group": "P2_13", "share_of_atoms": 0.167, "formation_energy_eV_per_atom": -0.926, "structure_is_from": "the Materials Project"}, {"formula": "Hf2Pd3Cu", "space_group": "P4mm", "share_of_atoms": 0.167, "formation_energy_eV_per_atom": -0.7, "structure_is_from": "OQMD"}, {"formula": "HfPdCu4", "space_group": "F-43m", "share_of_atoms": 0.167, "formation_energy_eV_per_atom": -0.333, "structure_is_from": "OQMD"}], "energy_above_that_mixture_meV_per_atom": 15}, "notes_on_the_results": {"notes": ["No lower state came from starting with parallel spins."]}, "run_times": {"relaxation_and_ground_state": ["The learned potential PET-MAD, first guess at the structure, which DFT may not use (4 atoms): 17 s on 4 vCPUs (AMD EPYC).", "r²SCAN single point, 4 runs (4 atoms): from 6 s to 7 s (both of those: 8×8×8 k-mesh, spin-polarised, light settings) on 4 vCPUs, summing to 27 s.", "r²SCAN relaxation, 2 runs (4 atoms, 4 steps): 8 s (9×9×9 k-mesh) and 23 s (15×15×15 k-mesh) on 4 vCPUs (AMD EPYC).", "r²SCAN single point with band energies (4 atoms, 9×9×9 k-mesh, bands at 132 k-points): 12 s on 4 vCPUs (Intel Xeon).", "r²SCAN single point with density of states (4 atoms, 13×13×13 k-mesh): 16 s on 4 vCPUs (Intel Xeon).", "r²SCAN+SOC single point with density of states (4 atoms, 13×13×13 k-mesh): 15 s on 16 vCPUs (AMD EPYC).", "Together these used 11 vCPU-minutes."]}}